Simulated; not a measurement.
{"series": "Core levels of the products of the adsorption of the compounds MCl4 on Si(100)-(2×1), with one F on each dimer atom", "what_changes": "the central atom M", "about": "These values are gathered from the members' own records, and the series may have further members that aren't given here. A pair of members is compared in the methods that have both. The methods disagree on it if two put it in opposite orders, each by more than any stated margin, and it's otherwise too close to tell if one is within that margin. Signs are counted likewise. A percentage is null where the mean size is within the margin. Agreement between methods doesn't show that they're right.", "quantities": [{"quantity": "shift of the named atom's line from the free molecule's, in eV", "methods_and_checks": ["Plane-wave PAW DFT in VASP 6.6.1, as the difference of total energies with and without a core hole, corrected on a surface for the hole's periodic images. Each functional takes the same structure, which r²SCAN+rVV10 in our DFT code relaxed, mostly from a learned potential's proposal. Each element's binding energies are tied to one measured line, so the functionals' agreement on their size shows little, and it's their changes between members that test them. The runs have a frozen core, and on our test molecules r²SCAN's 2p shifts of Al, Si, P and S were on average 6 to 7% larger than all-electron PySCF's, by up to 0.6 eV, and some metals' were off by as large a share or more. A small shift whose initial- and final-state parts nearly cancel can be off by a larger one. A member with unlike atoms of an element gives the sort that its note names. Unless the quantity names an element, that atom can be of another element from one member to the next, as the one that binds comes first. Outside metals each face has its own zero, its vacuum level, so a change of binding energy between faces includes that of their potentials, and spectra wouldn't show it as it stands. Members can differ in their site and coverage, and their own records have the known errors."], "members": [{"member": "ZrCl4", "note": "3d5/2 of Zr in Cl3Zr, bonded to 3 Cl, and to 3 F of the surface; counted from free ZrCl4's Zr bonded to 4 Cl; its own record has a doubt; its sort is unchecked against measurements. Its energy was slow to settle, probably as electrons drifted into a level that the hole pulls down, so every functional's value may include some or all of that transfer.", "HSE06": -0.83, "PBEsol": -0.92}, {"member": "HfCl4", "note": "4f7/2 of Hf in Cl3Hf, bonded to 3 Cl, and to 3 F of the surface; counted from free HfCl4's Hf bonded to 4 Cl; its sort is unchecked against measurements", "r²SCAN": -0.86, "HSE06": -0.82, "PBEsol": -0.91}]}, {"quantity": "Cl 2p3/2 binding energy from the clean face's vacuum level, in eV", "methods_and_checks": ["Plane-wave PAW DFT in VASP 6.6.1, as the difference of total energies with and without a core hole, corrected on a surface for the hole's periodic images. Each functional takes the same structure, which r²SCAN+rVV10 in our DFT code relaxed, mostly from a learned potential's proposal. Each element's binding energies are tied to one measured line, so the functionals' agreement on their size shows little, and it's their changes between members that test them. The runs have a frozen core, and on our test molecules r²SCAN's 2p shifts of Al, Si, P and S were on average 6 to 7% larger than all-electron PySCF's, by up to 0.6 eV, and some metals' were off by as large a share or more. A small shift whose initial- and final-state parts nearly cancel can be off by a larger one. A member with unlike atoms of an element gives the sort that its note names. Unless the quantity names an element, that atom can be of another element from one member to the next, as the one that binds comes first. Outside metals each face has its own zero, its vacuum level, so a change of binding energy between faces includes that of their potentials, and spectra wouldn't show it as it stands. Members can differ in their site and coverage, and their own records have the known errors."], "members": [{"member": "ZrCl4", "note": "2p3/2 of Cl, bonded to Si of the surface; its sort is unchecked against measurements", "r²SCAN": 205.09, "HSE06": 205.12, "PBEsol": 205.02}, {"member": "HfCl4", "note": "2p3/2 of Cl, bonded to Si of the surface; its sort is unchecked against measurements", "r²SCAN": 205.05, "HSE06": 205.07, "PBEsol": 204.98}], "agreement": {"margin": 0.1, "all methods": {"on_each_member's_sign": {"agree": 2, "disagree": 0}, "on_each_pair's_order": {"agree": 0, "disagree": 0, "too_close_to_tell": 1}}, "HSE06 against r²SCAN": {"on_each_member's_sign": {"agree": 2, "disagree": 0}, "on_each_pair's_order": {"agree": 0, "disagree": 0, "too_close_to_tell": 1}, "mean_difference": 0.025, "mean_absolute_difference_as_percent_of_the_mean_size": 0.0, "mean_absolute_difference_in_changes_between_members_as_percent_of_their_mean_size": null}, "PBEsol against r²SCAN": {"on_each_member's_sign": {"agree": 2, "disagree": 0}, "on_each_pair's_order": {"agree": 0, "disagree": 0, "too_close_to_tell": 1}, "mean_difference": -0.07, "mean_absolute_difference_as_percent_of_the_mean_size": 0.0, "mean_absolute_difference_in_changes_between_members_as_percent_of_their_mean_size": null}}}, {"quantity": "shift from the substrate's own line, of a surface atom that the species has changed, in eV", "methods_and_checks": ["Plane-wave PAW DFT in VASP 6.6.1, as the difference of total energies with and without a core hole, corrected on a surface for the hole's periodic images. Each functional takes the same structure, which r²SCAN+rVV10 in our DFT code relaxed, mostly from a learned potential's proposal. Each element's binding energies are tied to one measured line, so the functionals' agreement on their size shows little, and it's their changes between members that test them. The runs have a frozen core, and on our test molecules r²SCAN's 2p shifts of Al, Si, P and S were on average 6 to 7% larger than all-electron PySCF's, by up to 0.6 eV, and some metals' were off by as large a share or more. A small shift whose initial- and final-state parts nearly cancel can be off by a larger one. A member with unlike atoms of an element gives the sort that its note names. Unless the quantity names an element, that atom can be of another element from one member to the next, as the one that binds comes first. Outside metals each face has its own zero, its vacuum level, so a change of binding energy between faces includes that of their potentials, and spectra wouldn't show it as it stands. Members can differ in their site and coverage, and their own records have the known errors."], "members": [{"member": "ZrCl4", "note": "2p3/2 of surface Si bonded to 3 Si, and to Cl of the species; its sort is unchecked against measurements", "r²SCAN": 0.83, "HSE06": 0.83, "PBEsol": 0.74}, {"member": "HfCl4", "note": "2p3/2 of surface Si bonded to 3 Si, and to Cl of the species; its sort is unchecked against measurements", "r²SCAN": 0.81, "HSE06": 0.81, "PBEsol": 0.72}], "agreement": {"margin": 0.1, "all methods": {"on_each_member's_sign": {"agree": 2, "disagree": 0}, "on_each_pair's_order": {"agree": 0, "disagree": 0, "too_close_to_tell": 1}}, "HSE06 against r²SCAN": {"on_each_member's_sign": {"agree": 2, "disagree": 0}, "on_each_pair's_order": {"agree": 0, "disagree": 0, "too_close_to_tell": 1}, "mean_difference": 0.0, "mean_absolute_difference_as_percent_of_the_mean_size": 0.0, "mean_absolute_difference_in_changes_between_members_as_percent_of_their_mean_size": null}, "PBEsol against r²SCAN": {"on_each_member's_sign": {"agree": 2, "disagree": 0}, "on_each_pair's_order": {"agree": 0, "disagree": 0, "too_close_to_tell": 1}, "mean_difference": -0.09, "mean_absolute_difference_as_percent_of_the_mean_size": 11.0, "mean_absolute_difference_in_changes_between_members_as_percent_of_their_mean_size": null}}}]}